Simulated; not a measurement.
{"formula": "Ag3ScCl6", "space_group": "R-3", "property": "relaxed structure and formation energy", "method": {"name": "r²SCAN", "program": "dft", "known_error": "On oxides and halides in our tests, it missed measured formation enthalpies by 0.07 eV per atom and volumes by 1% on average. Its competing phases and elements may have used any of our builds. Put on one zero, their energies agreed within 0.13 meV per atom in nine of ten, but about one magnetic run in fifty ended in another state."}, "notes": ["A learned potential took the relaxation's first steps, and DFT finished it. No distortion of lower symmetry was looked for, except any that an order of spins or orbitals brings, so the crystal may be unstable against one.", "The hull is built from a list of measured and predicted phases of these elements, in the same method. Most of those were relaxed by a learned potential and then loosely by DFT, which in a few left the potential's cell as it was.", "In our tests the cohesive energies of 22 transition metals missed by 0.4 eV per atom on average, and a compound carries its elements' errors in proportion.", "A label such as Ag1 counts that element's sites, in the structure's order.", "The formation energy is relative to fcc Ag, hcp Sc (ferromagnetic in r²SCAN, unlike the real metal; the moments lower that metal by about 40 meV per Sc atom) and Cl₂ molecules.", "Our list of phases has no other structure of this formula, so none was compared.", "r²SCAN puts Cu's and Ag's filled d levels too high, so such a compound's gap is typically 1 to 2 eV too narrow, and can close."], "structure": {"cell": {"a": 6.806, "c": 17.672}, "sites": [["Ag", "3a", 0, 0, 0], ["Ag", "6c", 0, 0, 0.2929], ["Sc", "3b", 0, 0, 0.5], ["Cl", "18f", 0.0212, 0.3091, 0.5821]], "relaxed_in": "r²SCAN", "before_relaxation": {"source": "a calculated one, made by putting other elements into a structure from the Materials Project or the Crystallography Open Database and relaxing it with the learned potential PET-OMat", "space_group": "R-3", "cell": {"a": 6.876, "c": 17.785}, "sites": [["Ag", "3a", 0, 0, 0], ["Ag", "6c", 0, 0, 0.2881], ["Sc", "3b", 0, 0, 0.5], ["Cl", "18f", 0.019, 0.3069, 0.5821]]}}, "values": {"formation_energy_eV_per_atom": -1.35, "energy_above_hull_meV_per_atom": 14, "cohesive_energy_eV_per_atom": 3.39, "band_gap_eV": 3.09, "gap_is_direct": false, "least_direct_gap_eV": 3.13, "density_g_per_cm3": 4.08, "volume_Å3_per_atom": 23.63, "magnetic_order": "none", "dimensions_of_bonding": 3, "is_polar": false, "nearest_neighbours_Å": {"Sc–Cl": 2.5, "Ag–Cl": 2.62}, "neighbours": {"Ag1": "6 Cl at 2.74 Å [AgCl₆ octahedron, angles 87 to 93°]", "Ag2": "6 Cl (3 at 2.62 and 3 at 3.00 Å) [AgCl₆ octahedron, uneven bonds, angles 72 to 112°]", "Sc": "6 Cl at 2.50 Å [ScCl₆ octahedron]", "Cl": "1 Sc at 2.50 Å and 3 Ag (1 at 2.62, 1 at 2.74 and 1 at 3.00 Å)"}, "shortest_distances_of_other_pairs_Å": {"Ag–Sc": 3.66, "Ag–Ag": 3.99}, "lowest_mixture_of_other_formulas": [{"formula": "AgCl", "space_group": "Fm-3m", "share_of_atoms": 0.6, "formation_energy_eV_per_atom": -0.642, "structure_is_from": "the Materials Project"}, {"formula": "ScCl3", "space_group": "R-3", "share_of_atoms": 0.4, "formation_energy_eV_per_atom": -2.446, "structure_is_from": "the Materials Project"}], "energy_above_that_mixture_meV_per_atom": 14}, "notes_on_the_results": {"notes": ["Through its 6 Cl, Ag1 shares edges with 6 Ag, and corners with 6 Sc. Through its 6 Cl, Ag2 shares a face with 1 Sc, edges with 6 Ag, and corners with 3 Sc. Through its 6 Cl, Sc shares faces with 2 Ag, and corners with 12 Ag.", "The relaxed crystal is itself among the listed phases, one built by analogy.", "No moments survive from a start with parallel spins.", "The band gap is indirect, from the zone-boundary point k = (0, 0, 1.5) to the zone-boundary point k = (0, 0.5, 1). The least direct gap lies at the zone-boundary point k = (0, 0.5, 1). Here k is in the reciprocal axes of the conventional cell."]}, "run_times": {"relaxation_and_ground_state": ["r²SCAN single point, 2 runs (10 atoms): 9 s (50 k-points, spin-polarised) and 14 s (196 k-points) on 4 vCPUs (Intel Xeon).", "r²SCAN relaxation (10 atoms, 50 k-points, 4 steps): 13 s on 4 vCPUs (Intel Xeon Platinum 8488C).", "r²SCAN single point with band energies, 2 runs (10 atoms, 50 k-points): 7 s (bands at 41 k-points) and 7 s (bands at 10 k-points) on 4 vCPUs (Intel Xeon 6975P-C).", "Together these used 3.3 vCPU-minutes."]}}